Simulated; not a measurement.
{"material": "amorphous Zr₄₃Mg₂₃Ta₂₂Si₁₂ oxide", "family": "amorphous high-κ oxides", "design": {"base": "Zr", "second": "Mg", "second_percent": 23, "third": "Si", "third_percent": 12, "fourth": "Ta", "fourth_percent": 22, "nitrogen": 0}, "nominal_atomic_percent": {"Mg": 7.99, "O": 65.28, "Si": 4.17, "Ta": 7.64, "Zr": 14.93}, "method": "One cell of this glass, which learned potentials quenched from the melt and DFT then relaxed. One cell's values scatter about the glass's. Springs kept the hot anions from pairing. So fast a quench leaves more disorder than a real glass has, and the composition may really crystallise or unmix. VASP then calculated the cells in r²SCAN+rVV10 at one k-point, without spin. A cell counts as relaxed if no force is over 0.15 eV/Å. A learned potential proposes how the ions follow a strain or a field, and directions in which it slides are pinned. That can leave one cell's modulus a fifth too high. The moduli are Voigt's averages, an upper bound. Neighbours are counted within 1.32 times the cation's usual distance to its three nearest anions, and their means are over the cations. The mean bond length averages each kind of bond's median. The formation energy is from the elements' crystals and molecules, whose runs had their own cutoff and k-meshes, with no correction. The electrons' responses are plain r²SCAN's. The spectrum is of independent electrons on a finer mesh, with the empty bands raised by HSE06's shift. Tauc's line is fitted where α is 30,000 to 200,000 per cm, and no gap is given where it ends well below the cells' lowest transitions. The index is at 633 nm, from ε∞ in a finite field, with that spectrum's dispersion.", "check_against_measurements": {"summary": "Against measurements on dense films and bulk glasses of oxides and oxynitrides, this method's mean error, and its root-mean-square error in a change, were: density 1% low and 5% (45 cases); Young's modulus 18% low and 21% (29 cases); index 1% high and 3% (34 cases); dielectric constant κ 3% low and 37% (76 cases); Tauc gap 13% low and 23% (31 cases, and 1 with no value). Over amorphous materials of all sorts, they were 1% high and 2% for 50 bond lengths, and 1% high and 13% for 53 coordination numbers. No formation energy or thermal conductivity was compared.", "properties": {"density": {"bar": "met", "least_change_taken_as_resolved": "12%"}, "Young's modulus": {"bar": "missed, with an error in a change of 21% (23% among films), against a bar of 11% and 64% for predicting no change", "least_change_taken_as_resolved": "26%"}, "refractive index": {"bar": "missed, with an error in a change of 4.1% among films, against a bar of 3.5% and 19% for predicting no change", "least_change_taken_as_resolved": "7%"}, "dielectric constant κ": {"bar": "missed, with an error in a change of 37% (45% among films), against a bar of 15% and 90% for predicting no change", "least_change_taken_as_resolved": "57%"}, "Tauc gap": {"bar": "missed, with an error in a change of 23%, against a bar of 9% and 39% for predicting no change", "least_change_taken_as_resolved": "26%"}, "mean bond length": {"bar": "missed, with an error in a change of 2.7% among films, against a bar of 2% and 22% for predicting no change", "least_change_taken_as_resolved": "4%"}, "mean coordination number": {"bar": "missed, with an error in a change of 13% (15% among films), against a bar of 10% and 69% for predicting no change", "least_change_taken_as_resolved": "17%"}}}, "known_limit": "In the comparison with measurements, five of nine films with much La or Zr had a calculated κ of 1.6 to 1.8 times the measured one, though two of LaLuO₃ had a third too little. So a rise in κ that comes from adding either may not be real.", "atoms_in_the_cell": {"Mg": 8, "O": 66, "Si": 4, "Ta": 8, "Zr": 15}, "density_g_per_cm3": 5.727, "youngs_modulus_gpa": 128.497, "mean_coordination": 5.971, "mean_bond_length_angstrom": 2.055, "formation_energy_ev_per_atom": -3.299, "static_dielectric_constant": 17.788, "refractive_index": 2.05, "tauc_gap_ev": 4.913, "bulk_modulus_gpa": 109.59, "shear_modulus_gpa": 49.248, "electronic_dielectric_constant": 4.065, "hse06_gap_between_levels_at_gamma_ev": 4.789, "failures": [], "structure_from_the_learned_potential": {"cubic_cell_side_angstrom": 10.711, "positions_angstrom": {"Mg": [[7.446, 5.078, 6.419], [9.15, 2.504, 5.882], [7.442, 8.066, 10.122], [4.625, 2.566, 5.248], [7.797, 7.976, 6.756], [9.602, 4.611, 9.907], [2.559, 7.808, 2.535], [10.136, 7.053, 8.053]], "O": [[6.198, 6.721, 5.877], [9.507, 10.209, 3.193], [10.006, 7.127, 3.417], [0.08, 1.416, 5.554], [5.399, 4.187, 1.222], [4.22, 8.349, 5.45], [2.446, 9.804, 9.685], [8.966, 6.345, 6.62], [7.489, 3.47, 2.644], [1.238, 6.462, 1.466], [4.53, 2.113, 3.252], [1.237, 9.294, 2.372], [10.054, 2.653, 3.134], [9.872, 1.083, 9.855], [5.687, 0.886, 1.467], [3.315, 7.889, 0.619], [8.067, 3.381, 7.3], [6.759, 9.601, 6.275], [0.143, 3.722, 0.554], [2.991, 4.564, 0.67], [0.864, 4.766, 3.549], [1.683, 0.699, 3.789], [0.326, 10.332, 8.245], [5.322, 2.312, 7.338], [0.698, 0.802, 1.171], [6.492, 9.522, 3.506], [3.453, 5.894, 6.834], [5.634, 9.094, 0.007], [4.844, 10.581, 8.857], [3.855, 8.394, 7.784], [2.594, 3.04, 5.652], [0.039, 8.996, 10.546], [6.058, 4.925, 8.002], [8.745, 0.586, 6.742], [9.031, 5.384, 1.379], [3.354, 3.711, 8.349], [8.36, 1.302, 1.537], [1.638, 1.901, 8.14], [2.832, 1.896, 10.367], [0.066, 3.844, 5.797], [4.212, 6.584, 2.733], [8.01, 1.623, 4.309], [2.24, 2.973, 2.384], [8.935, 8.794, 8.196], [9.179, 8.84, 5.39], [9.515, 6.553, 9.859], [6.028, 3.982, 5.007], [4.977, 0.456, 4.985], [1.203, 7.882, 8.349], [0.36, 3.941, 8.76], [5.261, 2.298, 9.916], [8.012, 10.078, 10.189], [3.281, 0.404, 1.777], [6.757, 5.84, 3.077], [7.661, 3.949, 10.143], [6.47, 6.458, 0.416], [3.366, 0.648, 6.978], [4.061, 9.11, 3.08], [6.441, 7.738, 8.337], [8.48, 4.602, 4.736], [1.692, 7.39, 4.417], [0.858, 6.078, 6.62], [4.334, 6.682, 9.47], [7.42, 1.287, 8.847], [8.63, 8.515, 1.261], [1.259, 9.343, 5.898]], "Si": [[7.068, 4.488, 3.923], [1.007, 9.191, 9.266], [8.566, 2.18, 2.868], [1.742, 0.155, 2.26]], "Ta": [[4.883, 0.093, 3.098], [7.237, 4.896, 1.08], [8.998, 10.646, 8.46], [3.688, 1.92, 8.557], [1.337, 4.578, 1.714], [5.149, 6.521, 7.598], [4.036, 8.683, 9.772], [6.691, 3.035, 8.491]], "Zr": [[4.055, 2.549, 1.34], [6.225, 0.348, 10.334], [0.805, 2.189, 10.025], [10.013, 7.177, 1.042], [8.018, 10.316, 4.784], [9.518, 10.408, 1.082], [0.102, 8.852, 4.143], [4.367, 6.05, 0.756], [1.103, 2.694, 4.218], [10.241, 5.732, 5.0], [2.309, 7.568, 6.336], [4.874, 9.936, 6.679], [5.415, 7.669, 3.942], [1.358, 0.481, 6.609], [1.685, 4.202, 7.182]]}}, "structure_relaxed_by_dft": {"cubic_cell_side_angstrom": 10.661, "positions_angstrom": {"Mg": [[7.444, 5.058, 6.421], [8.998, 2.526, 5.808], [7.411, 8.151, 10.207], [4.687, 2.433, 5.302], [7.807, 7.956, 6.61], [9.605, 4.511, 9.833], [2.604, 7.778, 2.623], [10.033, 7.003, 8.058]], "O": [[6.21, 6.48, 5.805], [9.439, 10.189, 3.126], [9.899, 7.14, 3.395], [10.582, 1.361, 5.595], [5.4, 4.245, 1.233], [4.257, 7.933, 5.678], [2.392, 9.848, 9.596], [8.927, 6.353, 6.571], [7.438, 3.492, 2.603], [1.289, 6.453, 1.506], [4.438, 2.06, 3.349], [1.239, 9.205, 2.379], [9.98, 2.61, 3.025], [9.887, 1.036, 9.772], [5.579, 1.027, 1.479], [3.33, 7.958, 0.65], [8.063, 3.402, 7.302], [6.576, 8.985, 5.513], [0.186, 3.68, 0.524], [3.001, 4.575, 0.691], [0.862, 4.726, 3.544], [1.588, 0.649, 3.837], [0.23, 10.26, 8.031], [5.326, 2.364, 7.318], [0.714, 0.783, 1.197], [6.488, 9.582, 3.104], [3.345, 5.782, 6.894], [5.663, 9.147, 0.019], [4.88, 10.611, 8.85], [3.622, 8.436, 7.797], [2.48, 2.753, 5.7], [0.024, 9.004, 10.453], [6.053, 5.059, 8.0], [8.262, 0.431, 6.667], [9.051, 5.356, 1.46], [3.32, 3.627, 8.327], [8.231, 1.303, 1.43], [1.725, 1.694, 8.154], [2.917, 1.858, 10.373], [0.053, 3.814, 5.745], [4.258, 6.624, 2.717], [7.925, 1.635, 4.216], [2.215, 2.936, 2.389], [8.745, 8.706, 8.204], [9.19, 8.915, 5.397], [9.559, 6.446, 9.855], [5.997, 3.891, 4.971], [5.318, 0.419, 5.031], [1.121, 7.871, 8.3], [0.389, 3.777, 8.702], [5.287, 2.37, 9.871], [8.006, 10.073, 10.109], [3.275, 0.31, 1.847], [6.753, 5.858, 3.108], [7.653, 4.005, 10.125], [6.487, 6.527, 0.431], [3.517, 0.535, 6.879], [4.009, 9.093, 3.477], [6.099, 8.201, 7.913], [8.458, 4.556, 4.724], [1.503, 7.231, 4.506], [0.799, 5.987, 6.706], [4.435, 6.79, 9.418], [7.455, 1.406, 8.886], [8.605, 8.482, 1.217], [1.378, 9.331, 5.814]], "Si": [[7.034, 4.471, 3.929], [0.96, 9.229, 9.15], [8.471, 2.177, 2.772], [1.736, 0.118, 2.295]], "Ta": [[4.889, 0.101, 3.141], [7.243, 4.956, 1.1], [8.909, 10.596, 8.362], [3.735, 1.821, 8.505], [1.342, 4.552, 1.706], [5.011, 6.6, 7.389], [4.031, 8.743, 9.746], [6.644, 3.149, 8.494]], "Zr": [[4.063, 2.578, 1.389], [6.273, 0.474, 10.361], [0.886, 2.096, 10.017], [10.012, 7.14, 1.08], [7.913, 10.272, 4.604], [9.486, 10.374, 1.021], [0.095, 8.856, 4.156], [4.365, 6.094, 0.752], [0.994, 2.668, 4.198], [10.252, 5.739, 4.973], [2.185, 7.509, 6.419], [5.004, 9.703, 6.704], [5.541, 7.655, 4.011], [1.476, 0.554, 6.43], [1.678, 4.116, 7.177]]}}, "run_times": ["melt and quench on the learned potential PET-MAD-S 1.6 (with VASP's single points, to correct its pressure), 6 runs (97 to 101 atoms): 3,779 to 7,239 s each on 4 vCPUs (AMD EPYC, Intel Xeon).", "r²SCAN+rVV10 relaxation in VASP, 6 runs (97 to 101 atoms): 280 to 1,370 s each on 16 vCPUs (AMD EPYC, Intel Xeon).", "r²SCAN response to a field in VASP, 4 runs (97 to 101 atoms): 1,661 to 2,214 s each on 16 vCPUs (AMD EPYC).", "r²SCAN+rVV10 force constants in VASP, 4 runs (97 to 101 atoms): 488 to 745 s each on 16 vCPUs (AMD EPYC).", "r²SCAN+rVV10 elastic constants in VASP, 6 runs (97 to 101 atoms): 810 to 3,248 s each on 16 vCPUs (AMD EPYC).", "HSE06 levels in VASP, 4 runs (97 to 101 atoms): 220 to 297 s each on 16 vCPUs (AMD EPYC).", "r²SCAN optical spectrum in VASP, 4 runs (97 to 101 atoms): 513 to 915 s each on 16 vCPUs (AMD EPYC, Intel Xeon)."]}